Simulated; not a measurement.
{"material": "amorphous SiO₂/largely crystalline HfO₂ with an oxide layer of 50% Al and 50% La", "family": "dipole layers between amorphous silica and largely crystalline hafnia", "design": {"dopant": "Al", "codopant": "La", "share": 50}, "added_cations_1e14_per_cm2": {"Al": 3.63, "La": 3.63}, "method": "Learned potentials made this structure. NEP89 quenched the two films, and PET-MAD relaxed them, and then, with every mass set to 25 u, melted the middle of the stack at 5000 K, held it at 3200 K for 4.5 ps, cooled it to 1400 K in 9 ps and then to 100 K, and relaxed it. r²SCAN at 500 eV (PAW, Γ point, dipole correction) then relaxed it for up to 12 steps, towards 0.12 eV/Å. Atoms tagged 0 stayed where the potentials put them, and those tagged 2 moved as one body. The undoped stacks' and crystalline oxides' values were calculated beforehand in the DFT code, with the same PAW files. A threshold shift is the vacuum step of a blank, which is the same stack with a layer of HfO₂, less this stack's.", "check_against_measurements": "This method missed its check: for six elements, differences between mean shifts were 0.32 V off, where 0.25 was allowed and predicting no change gives 0.44. That supports a large change's direction, and not its size. The other quantities are unchecked. Measured with Al alone, in other stacks: +40 mV for each 10¹⁴/cm² (Suarez-Segovia et al., IEEE Electron Device Letters), and +0.12 V for 0.56 nm of its oxide (Zheng et al., IEEE Transactions on Electron Devices, 2022).", "limits": "There is no silicon channel, gate metal or fixed charge, and the layer was put at the interface by hand. The potentials have no explicit long-range electrostatics. PET-MAD's energies favour large dipoles more than r²SCAN's do, so it probably exaggerates differences between layers. The slab's free faces can set its gap. The melt's height is fixed by an assumed volume for each oxide, which the added thickness mostly repeats.", "note": "This is one small glass. Its step scatters from glass to glass by 0.6 to 1.2 V, depending on the layer, so only the mean of many is a prediction. A state's shares are as the DFT code divides it among the atoms, and another division would give other shares.", "zero_of_the_shifts": "The blank only adds HfO₂ to HfO₂, which should shift nothing, yet its vacuum step lies 0.26 ± 0.05 V from that of the stack with no layer, for an unknown cause. So the zero of these shifts is unsure by about that much, and those from the blank were mostly more negative than the measured ones.", "threshold_shift_of_all_cells_V": {"mean": -0.405, "standard_error": 0.08, "cells": 128, "mean_from_the_stack_with_no_layer": -0.14}, "r2SCAN": {"vacuum_step_hafnia_less_silica_eV": -2.443, "slab_gap_eV": 3.631, "highest_filled_state_shares": {"O": 0.96, "Si": 0.03, "Hf": 0.0, "Al": 0.01, "La": 0.0}, "lowest_empty_state_shares": {"O": 0.39, "Si": 0.0, "Hf": 0.6, "Al": 0.0, "La": 0.0}, "threshold_shift_V": 0.899, "largest_force_left_eV_per_angstrom": 0.112, "dopants": {"Al": {"effective_coordination_number": 4.39, "oxygen_bond_angstrom": 1.819, "share_of_its_oxygens_on_Si": 0.44, "share_of_its_oxygens_on_Hf": 0.5}, "La": {"effective_coordination_number": 6.88, "oxygen_bond_angstrom": 2.528, "share_of_its_oxygens_on_Si": 0.42, "share_of_its_oxygens_on_Hf": 0.58}}, "Si_O_Si_bridges": 42, "oxygens_on_one_Si": 12, "O_O_bonds": 0}, "structure_from_the_learned_potentials": {"cell_angstrom": [10.5, 10.5, 29.0], "elements": "O Si Si Si O O O Si O O O O O O O Si O O Si Si O O Si O O Si O O Si O Si O Si O Si O O O Si O O O O O Si Si O O O Si O O O O Si O O Si O O O O O Si O Si O Si Si Si O O O O O Hf O Hf O O Hf Hf Hf Hf Hf O O O Hf O O O O Hf O Hf O O O O O O O O O O O O O Hf O Hf Hf O Hf Hf O O O O Hf Hf O O O Hf O O Hf O Hf Hf Hf O O O Hf O O O O Hf O O O O O O O Al O Al Al La O La O O O Al O O La La", "tags": "11101010011010101100010010001110100001111110111101101010100001010011101011112111111121212122222122121222122212212221111121112221112222112212212111111111111111111111", "positions_angstrom": [[0.987, 9.733, 12.592], [5.9, 9.458, 13.2], [9.302, 6.752, 14.59], [6.634, 8.382, 7.556], [3.737, 2.956, 11.322], [3.826, 2.789, 8.871], [9.09, 0.367, 11.9], [9.465, 2.589, 8.324], [0.504, 2.255, 7.86], [7.848, 6.848, 15.37], [1.97, 7.592, 9.628], [0.215, 10.23, 7.818], [4.468, 7.918, 9.846], [9.564, 5.928, 6.137], [4.567, 10.258, 13.637], [0.152, 10.073, 6.182], [10.316, 4.142, 12.047], [8.452, 5.124, 10.66], [8.408, 1.641, 5.888], [4.251, 2.934, 7.332], [5.741, 6.997, 7.558], [0.586, 1.801, 12.096], [5.97, 5.375, 7.479], [7.142, 5.053, 6.416], [6.708, 6.923, 10.569], [5.689, 0.572, 6.15], [8.088, 7.968, 7.013], [10.138, 7.206, 8.447], [0.277, 2.925, 10.978], [9.108, 6.253, 13.057], [6.888, 5.334, 10.384], [8.391, 1.663, 7.522], [3.131, 3.723, 10.018], [6.766, 9.087, 8.999], [2.854, 0.858, 6.195], [1.548, 0.157, 5.523], [4.211, 0.313, 5.48], [1.063, 0.712, 10.049], [0.358, 7.718, 9.833], [4.939, 3.326, 13.594], [6.122, 4.539, 11.578], [6.942, 4.737, 14.128], [3.469, 5.322, 9.871], [4.683, 4.481, 7.032], [0.186, 10.481, 11.38], [3.265, 6.922, 10.338], [6.013, 9.235, 11.605], [9.537, 2.565, 9.957], [3.076, 2.492, 6.27], [6.405, 3.724, 12.954], [0.117, 6.56, 10.962], [6.43, 4.784, 8.915], [10.303, 9.105, 10.427], [9.149, 4.119, 7.928], [5.976, 8.333, 10.261], [2.651, 0.53, 7.805], [3.279, 6.936, 11.934], [9.586, 7.378, 6.914], [9.504, 0.503, 5.489], [8.792, 3.213, 5.489], [6.974, 1.133, 5.299], [1.515, 3.566, 10.127], [6.045, 9.573, 6.644], [3.478, 3.151, 12.877], [5.433, 1.809, 7.186], [8.686, 4.574, 6.434], [7.259, 2.385, 12.633], [8.26, 1.127, 13.082], [9.609, 5.569, 11.679], [1.196, 0.878, 8.439], [7.206, 10.423, 13.689], [10.424, 8.464, 6.017], [8.871, 9.897, 19.493], [4.399, 5.872, 14.496], [10.073, 3.224, 17.784], [3.525, 3.813, 19.523], [10.254, 1.227, 21.886], [5.103, 1.229, 17.908], [5.102, 7.775, 20.012], [5.275, 5.087, 19.65], [5.172, 6.558, 18.244], [8.934, 1.114, 18.496], [10.145, 8.163, 19.483], [10.015, 4.342, 19.484], [6.754, 5.006, 23.274], [0.104, 6.096, 18.874], [5.006, 8.958, 23.639], [4.933, 10.257, 19.396], [5.006, 7.59, 22.169], [1.87, 7.16, 14.329], [3.25, 3.755, 21.689], [6.754, 6.473, 21.88], [10.258, 3.755, 21.692], [10.254, 5.004, 23.277], [3.252, 1.226, 21.883], [6.812, 9.154, 19.525], [5.001, 3.708, 23.639], [1.507, 8.954, 23.64], [3.198, 2.22, 18.384], [10.253, 6.474, 21.884], [3.62, 4.946, 17.806], [1.506, 3.707, 23.651], [1.503, 0.897, 23.701], [8.504, 0.901, 23.7], [4.386, 2.31, 16.088], [8.501, 6.152, 23.698], [6.761, 3.753, 21.691], [5.005, 0.899, 23.693], [5.845, 5.571, 16.492], [5.005, 2.34, 22.168], [6.762, 9.003, 21.686], [0.853, 10.258, 16.938], [1.504, 7.589, 22.166], [1.503, 6.151, 23.698], [8.505, 7.591, 22.166], [3.562, 0.582, 15.114], [5.072, 2.524, 20.029], [1.908, 9.777, 15.218], [2.529, 4.444, 13.107], [1.447, 3.51, 19.562], [10.254, 10.251, 23.272], [3.33, 8.937, 19.414], [1.576, 8.014, 20.088], [2.81, 1.972, 13.772], [3.256, 6.475, 21.884], [6.757, 10.254, 23.27], [10.256, 9.003, 21.685], [9.306, 0.276, 16.715], [6.769, 3.721, 19.598], [9.974, 8.23, 14.675], [1.504, 2.342, 22.175], [8.506, 2.344, 22.173], [3.253, 10.25, 23.27], [8.509, 3.709, 23.65], [7.019, 0.27, 18.145], [8.533, 2.593, 20.023], [3.253, 5.003, 23.275], [6.758, 1.225, 21.881], [8.333, 7.573, 20.1], [5.006, 6.151, 23.701], [8.508, 8.957, 23.642], [4.093, 4.28, 15.908], [3.254, 9.002, 21.684], [6.592, 2.793, 17.802], [5.046, 10.409, 16.38], [0.118, 8.446, 17.568], [2.169, 4.454, 15.751], [6.602, 8.022, 17.86], [8.119, 4.925, 18.746], [2.988, 6.156, 13.43], [1.48, 1.675, 16.333], [1.088, 8.717, 13.975], [1.368, 2.334, 18.036], [1.478, 6.462, 16.767], [3.494, 7.525, 17.935], [0.646, 2.946, 14.349], [10.02, 5.539, 15.452], [9.118, 1.779, 14.288], [6.058, 8.11, 14.114], [6.144, 6.364, 14.731], [2.529, 10.035, 18.01], [0.454, 0.935, 18.698], [7.442, 9.413, 16.053], [8.074, 4.416, 16.431]]}, "structure_after_r2SCAN": {"cell_angstrom": [10.5, 10.5, 29.0], "elements": "O Si Si Si O O O Si O O O O O O O Si O O Si Si O O Si O O Si O O Si O Si O Si O Si O O O Si O O O O O Si Si O O O Si O O O O Si O O Si O O O O O Si O Si O Si Si Si O O O O O Hf O Hf O O Hf Hf Hf Hf Hf O O O Hf O O O O Hf O Hf O O O O O O O O O O O O O Hf O Hf Hf O Hf Hf O O O O Hf Hf O O O Hf O O Hf O Hf Hf Hf O O O Hf O O O O Hf O O O O O O O Al O Al Al La O La O O O Al O O La La", "tags": "11101010011010101100010010001110100001111110111101101010100001010011101011112111111121212122222122121222122212212221111121112221112222112212212111111111111111111111", "positions_angstrom": [[1.072, 9.672, 12.543], [6.02, 9.412, 13.155], [9.451, 6.622, 14.467], [6.634, 8.382, 7.556], [3.828, 2.932, 11.251], [3.826, 2.789, 8.871], [9.191, 0.359, 11.93], [9.465, 2.589, 8.324], [0.504, 2.255, 7.86], [8.016, 6.702, 15.27], [2.014, 7.624, 9.573], [0.215, 10.23, 7.818], [4.507, 7.923, 9.824], [9.564, 5.928, 6.137], [4.66, 10.162, 13.547], [0.152, 10.073, 6.182], [10.345, 4.119, 12.021], [8.502, 5.11, 10.578], [8.408, 1.641, 5.888], [4.251, 2.934, 7.332], [5.741, 6.997, 7.558], [0.676, 1.809, 12.105], [5.97, 5.375, 7.479], [7.142, 5.053, 6.416], [6.742, 6.912, 10.565], [5.689, 0.572, 6.15], [8.088, 7.968, 7.013], [10.138, 7.206, 8.447], [0.316, 2.9, 10.97], [9.145, 6.266, 12.925], [6.934, 5.334, 10.349], [8.391, 1.663, 7.522], [3.155, 3.735, 10.0], [6.766, 9.087, 8.999], [2.854, 0.858, 6.195], [1.548, 0.157, 5.523], [4.211, 0.313, 5.48], [1.074, 0.684, 10.048], [0.403, 7.694, 9.798], [5.036, 3.28, 13.531], [6.153, 4.513, 11.508], [7.088, 4.648, 13.973], [3.482, 5.331, 9.832], [4.683, 4.481, 7.032], [0.241, 10.414, 11.355], [3.298, 6.931, 10.284], [6.13, 9.229, 11.565], [9.565, 2.543, 9.96], [3.076, 2.492, 6.27], [6.485, 3.658, 12.829], [0.221, 6.494, 10.892], [6.43, 4.784, 8.915], [10.32, 9.057, 10.42], [9.149, 4.119, 7.928], [6.013, 8.319, 10.243], [2.651, 0.53, 7.805], [3.321, 6.938, 11.879], [9.586, 7.378, 6.914], [9.504, 0.503, 5.489], [8.792, 3.213, 5.489], [6.974, 1.133, 5.299], [1.549, 3.549, 10.126], [6.045, 9.573, 6.644], [3.576, 3.07, 12.802], [5.433, 1.809, 7.186], [8.686, 4.574, 6.434], [7.284, 2.303, 12.472], [8.311, 1.139, 13.055], [9.67, 5.534, 11.587], [1.196, 0.878, 8.439], [7.302, 10.404, 13.666], [10.424, 8.464, 6.017], [9.14, 9.682, 19.247], [4.549, 5.821, 14.384], [10.38, 3.039, 17.529], [3.797, 3.603, 19.313], [10.549, 1.016, 21.662], [5.387, 1.029, 17.736], [5.377, 7.553, 19.814], [5.561, 4.868, 19.446], [5.428, 6.356, 18.06], [9.165, 0.923, 18.263], [10.42, 7.938, 19.285], [10.283, 4.122, 19.236], [7.049, 4.796, 23.051], [0.369, 5.893, 18.679], [5.301, 8.748, 23.416], [5.221, 10.036, 19.209], [5.301, 7.38, 21.945], [1.959, 7.011, 14.24], [3.545, 3.545, 21.465], [7.049, 6.263, 21.656], [10.553, 3.545, 21.468], [10.549, 4.794, 23.054], [3.547, 1.016, 21.66], [7.089, 8.935, 19.306], [5.296, 3.498, 23.416], [1.802, 8.744, 23.417], [3.462, 1.997, 18.222], [10.548, 6.264, 21.661], [3.859, 4.774, 17.643], [1.801, 3.497, 23.428], [1.798, 0.687, 23.478], [8.799, 0.69, 23.476], [4.67, 2.18, 15.964], [8.796, 5.942, 23.475], [7.056, 3.543, 21.468], [5.3, 0.688, 23.47], [6.056, 5.356, 16.315], [5.3, 2.129, 21.944], [7.057, 8.792, 21.462], [1.082, 10.061, 16.783], [1.798, 7.379, 21.942], [1.798, 5.941, 23.475], [8.8, 7.381, 21.943], [3.702, 0.482, 15.053], [5.375, 2.312, 19.803], [2.103, 9.588, 15.085], [2.644, 4.375, 13.037], [1.718, 3.31, 19.361], [10.549, 10.041, 23.048], [3.606, 8.742, 19.201], [1.865, 7.783, 19.872], [2.954, 1.881, 13.694], [3.551, 6.265, 21.66], [7.052, 10.044, 23.047], [10.551, 8.793, 21.461], [9.579, 0.117, 16.482], [7.062, 3.525, 19.373], [10.107, 8.108, 14.587], [1.798, 2.132, 21.952], [8.801, 2.133, 21.949], [3.548, 10.04, 23.047], [8.804, 3.499, 23.426], [7.282, 0.038, 17.934], [8.828, 2.399, 19.808], [3.548, 4.793, 23.052], [7.053, 1.015, 21.657], [8.609, 7.352, 19.886], [5.301, 5.941, 23.478], [8.803, 8.747, 23.418], [4.306, 4.121, 15.719], [3.548, 8.792, 21.46], [6.96, 2.541, 17.604], [5.21, 10.234, 16.243], [0.359, 8.244, 17.38], [2.369, 4.251, 15.658], [6.853, 7.809, 17.662], [8.396, 4.711, 18.497], [3.122, 6.078, 13.334], [1.794, 1.459, 16.163], [1.228, 8.589, 13.868], [1.64, 2.142, 17.846], [1.735, 6.285, 16.629], [3.78, 7.359, 17.71], [0.791, 2.87, 14.286], [10.188, 5.363, 15.23], [9.068, 1.918, 14.269], [6.25, 8.037, 14.028], [6.311, 6.265, 14.611], [2.761, 9.853, 17.86], [0.686, 0.763, 18.505], [7.726, 9.196, 15.864], [8.263, 4.135, 16.155]]}, "run_times": ["melt and quench of 2 cells with the learned potential PET-MAD, 64 runs (164 atoms): 2,289 to 4,539 s each on 4 vCPUs (AMD EPYC, Intel Xeon).", "r²SCAN relaxation, 128 runs (164 atoms): 127 to 995 s each on 16 vCPUs (AMD EPYC, Intel Xeon).", "HSE06 single point, 4 runs (164 atoms): 463 to 758 s each on 16 vCPUs (AMD EPYC)."]}